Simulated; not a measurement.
{"material": "amorphous Si₆₆Y₂₇Mg₇ oxynitride with 30% N", "family": "silicate glasses and oxynitrides", "design": {"base": "Si", "second": "Mg", "second_percent": 7, "third": "Y", "third_percent": 27, "fourth": null, "fourth_percent": 0, "nitrogen": 30}, "nominal_atomic_percent": {"Mg": 2.73, "N": 18.29, "O": 42.67, "Si": 25.77, "Y": 10.54}, "method": "The learned potential PET-MAD-S 1.6 cooled 6 melts of about 102 atoms (starting temperature 3800 to 4400 K) at 83 to 98 K/ps, with its pressure corrected to DFT's, to 45% of their starting temperature, and then to 300 K in a few ps. r²SCAN+rVV10 then relaxed each glass's atoms and volume at 0 K. Springs kept the hot anions from pairing. So fast a quench leaves more disorder than a real glass has, and the composition may really crystallise or unmix. VASP then calculated the cells in r²SCAN+rVV10 at one k-point, without spin. A cell counts as relaxed if no force is over 0.15 eV/Å. A learned potential proposes how the ions follow a strain or a field, and directions in which it slides are pinned. That can leave one cell's modulus a fifth too high. The moduli are Voigt's averages, an upper bound. Neighbours are counted within 1.32 times the cation's usual distance to its three nearest anions, and their means are over the cations. The mean bond length averages each kind of bond's median. The formation energy is from the elements' crystals and molecules, whose runs had their own cutoff and k-meshes, with no correction. The electrons' responses are plain r²SCAN's. The spectrum is of independent electrons on a finer mesh, with the empty bands raised by HSE06's shift. Tauc's line is fitted where α is 30,000 to 200,000 per cm, and no gap is given where it ends well below the cells' lowest transitions. The index is at 633 nm, from ε∞ in a finite field, with that spectrum's dispersion.", "check_against_measurements": {"summary": "Against measurements on dense films and bulk glasses of oxides and oxynitrides, this method's mean error, and its root-mean-square error in a change, were: density 1% low and 5% (45 cases); Young's modulus 18% low and 21% (29 cases); index 1% high and 3% (34 cases); dielectric constant κ 3% low and 37% (76 cases); Tauc gap 13% low and 23% (31 cases, and 1 with no value). Over amorphous materials of all sorts, they were 1% high and 2% for 50 bond lengths, and 1% high and 13% for 53 coordination numbers. No formation energy or thermal conductivity was compared.", "properties": {"density": {"bar": "met", "least_change_taken_as_resolved": "12%"}, "Young's modulus": {"bar": "missed, with an error in a change of 21% (23% among films), against a bar of 11% and 64% for predicting no change", "least_change_taken_as_resolved": "26%"}, "refractive index": {"bar": "missed, with an error in a change of 4.1% among films, against a bar of 3.5% and 19% for predicting no change", "least_change_taken_as_resolved": "7%"}, "dielectric constant κ": {"bar": "missed, with an error in a change of 37% (45% among films), against a bar of 15% and 90% for predicting no change", "least_change_taken_as_resolved": "45%"}, "Tauc gap": {"bar": "missed, with an error in a change of 23%, against a bar of 9% and 39% for predicting no change", "least_change_taken_as_resolved": "26%"}, "mean bond length": {"bar": "missed, with an error in a change of 2.7% among films, against a bar of 2% and 22% for predicting no change", "least_change_taken_as_resolved": "4%"}, "mean coordination number": {"bar": "missed, with an error in a change of 13% (15% among films), against a bar of 10% and 69% for predicting no change", "least_change_taken_as_resolved": "17%"}}}, "density_g_per_cm3": {"mean": 3.487, "standard_error": 0.037, "cells": 6}, "youngs_modulus_gpa": {"mean": 121.544, "standard_error": 1.976, "cells": 6}, "refractive_index": {"mean": 1.806, "standard_error": 0.011, "cells": 4}, "static_dielectric_constant": {"mean": 9.35, "standard_error": 0.236, "cells": 4}, "tauc_gap_ev": {"mean": 5.107, "standard_error": 0.11, "cells": 4}, "mean_coordination": {"mean": 4.715, "standard_error": 0.027, "cells": 6}, "mean_bond_length_angstrom": {"mean": 1.955, "standard_error": 0.005, "cells": 6}, "formation_energy_ev_per_atom": {"mean": -2.619, "standard_error": 0.006, "cells": 6}, "reuss_lower_bound_on_youngs_modulus_gpa": 113.494, "neighbours": {"Mg": {"N": {"number": 1.0, "median_distance_angstrom": 2.155}, "O": {"number": 3.647, "median_distance_angstrom": 2.043}}, "N": {"Mg": {"number": 0.152, "median_distance_angstrom": 2.155}, "Si": {"number": 2.268, "median_distance_angstrom": 1.707}, "Y": {"number": 0.964, "median_distance_angstrom": 2.432}}, "O": {"Mg": {"number": 0.238, "median_distance_angstrom": 2.043}, "Si": {"number": 1.444, "median_distance_angstrom": 1.641}, "Y": {"number": 1.184, "median_distance_angstrom": 2.346}}, "Si": {"N": {"number": 1.608, "median_distance_angstrom": 1.707}, "O": {"number": 2.386, "median_distance_angstrom": 1.641}}, "Y": {"N": {"number": 1.688, "median_distance_angstrom": 2.432}, "O": {"number": 4.828, "median_distance_angstrom": 2.346}}}, "spectrum": {"note": "Near and below the gap it includes the defect states that so fast a quench leaves.", "photon_energy_ev": [4.1, 4.6, 5.1, 5.6, 6.1, 6.6, 7.1, 7.6, 8.1], "epsilon_2": [0.0, 0.0, 0.014, 0.165, 0.413, 0.847, 1.345, 1.919, 2.372]}, "notes_on_the_results": {"remarks": ["HSE06's highest filled and lowest empty levels at Γ, which may be a defect's, lie 4.83, 4.87, 4.86, 4.89 eV apart in the cells. It puts the six levels on each side of the gap 1.00 eV further apart, on average, than r²SCAN does.", "Tauc's line is fitted to the cells' mean r²SCAN spectrum of independent electrons, raised by that much, where α is 30,000 to 200,000 cm⁻¹. α first reaches 10,000 cm⁻¹ at 5.45 eV and 100,000 cm⁻¹ at 6.35 eV.", "The cells' own indices are 1.816, 1.811, 1.824, 1.773, and those cells' mean density is 3.449 g/cm³."]}, "run_times": ["melt and quench on the learned potential PET-MAD-S 1.6 (with VASP's single points, to correct its pressure), 6 runs (100 to 105 atoms): 8,613 to 8,938 s each on 4 vCPUs (AMD EPYC).", "r²SCAN+rVV10 relaxation in VASP, 6 runs (100 to 105 atoms): 215 to 1,103 s each on 16 vCPUs (AMD EPYC, Intel Xeon).", "r²SCAN response to a field in VASP, 4 runs (100 to 103 atoms): 1,308 to 2,263 s each on 16 vCPUs (AMD EPYC).", "r²SCAN+rVV10 force constants in VASP, 4 runs (100 to 103 atoms): 480 to 881 s each on 16 vCPUs (AMD EPYC, Intel Xeon).", "r²SCAN+rVV10 elastic constants in VASP, 6 runs (100 to 105 atoms): 691 to 967 s each on 16 vCPUs (AMD EPYC, Intel Xeon).", "HSE06 levels in VASP, 4 runs (100 to 103 atoms): 180 to 360 s each on 16 vCPUs (AMD EPYC, Intel Xeon).", "r²SCAN optical spectrum in VASP, 4 runs (100 to 103 atoms): 460 to 747 s each on 16 vCPUs (AMD EPYC, Intel Xeon)."]}